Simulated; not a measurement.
{"formula": "K2TcBr4Cl2", "space_group": "C2/m", "property": "band gap", "method": {"name": "HSE06, without phonons or spin–orbit coupling", "program": "dft", "known_error": "In our one test on a magnet of a 4d or 5d metal HSE06's gap was about 2 eV wider than the measured one, and in 44 magnetic insulators of 3d metals it missed by 0.7 eV on average."}, "notes": ["Whether the gap is direct is judged in the zone of the magnetic cell, which is twice as large as the crystal's primitive cell and folds its bands.", "Excitations within a partly filled d shell can absorb light far below this gap.", "The remaining notes are on the crystal's structure and ground state.", "r²SCAN+rVV10 can choose the wrong magnetic order, or give one to a crystal that really has none."], "structure": {"cell": {"a": 12.1, "b": 7.221, "c": 7.375, "beta": 127.06}, "sites": [["K", "4i", 0.2485, 0, 0.7266], ["Tc", "2a", 0, 0, 0], ["Br", "8j", 0.0285, 0.2453, 0.788], ["Cl", "4i", 0.2408, 0, 0.2889]], "relaxed_in": "r²SCAN+rVV10", "starting_structure": "a calculated one from the Alexandria database"}, "values": {"band_gap_eV": 2.77, "gap_type": "direct", "least_direct_gap_eV": 2.77}, "ground_state": {"method": "r²SCAN+rVV10", "program": "dft", "energy_above_hull_meV_per_atom": 2, "band_gap_eV": 1.83, "magnetic_order": "antiferromagnetic"}, "run_times": {"this_property": ["HSE06 single point with band energies (18 atoms, 18 k-points, bands at 8 k-points, spin-polarised): 43 s on 32 vCPUs (AMD EPYC)."]}}